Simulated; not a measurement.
{"formula": "Co3AlC", "space_group": "Pm-3m", "property": "magnetic ground state among collinear orders", "method": {"name": "r²SCAN", "program": "dft", "known_error": "On metals of V to Ni other than oxides and halides in our tests, it told rightly whether a magnet has a net moment or is an antiferromagnet in 82 of 96, made strong magnets' net moments 14% too large on average, and gave moments to 13 of 22 that have no magnetic order. Its competing phases and elements may have used one too. Put on one zero, their energies agreed within 0.13 meV per atom in nine of ten, but about one magnetic run in fifty ended in another state."}, "notes": ["The moments are spins alone, and a site's is that within a sphere whose radius is about 0.4 of its atom's shortest bond.", "Moments that are too large can reverse the polarisation's sign, as they do in iron.", "r²SCAN puts the magnetic metals Cr, Fe and Co too low in energy beside many of their compounds, so one that has been made can seem unstable, most of all where that element is among its competing phases.", "In our tests r²SCAN made most magnetic metals' net moments too large, a few by over half. A weak moment can be several times too large, and even a large one may not be real."], "caution": "Some of these results are doubtful; see the notes after them.", "structure": {"cell": {"a": 3.718}, "sites": [["Co", "3c", 0, 0.5, 0.5], ["Al", "1a", 0, 0, 0], ["C", "1b", 0.5, 0.5, 0.5]], "relaxed_in": "r²SCAN", "starting_structure": "a calculated one from the Materials Project"}, "values": {"magnetic_order": "ferromagnetic", "kind_of_order_is_decided_in_this_method": true, "net_moment_μB_per_formula_unit": 2.87, "magnetisation_T": 0.65, "site_moments_μB": {"Co": 0.99, "Al": -0.05}, "spin_polarisation_at_fermi_level_percent": -5, "list_of_orders": [{"order": "parallel spins", "energy_meV_per_magnetic_atom": 0}, {"order": "spins opposed in half of the Co–Co pairs at 2.63 Å and all of the other Co–Co pairs at 3.72 Å (0.7 μB on Co)", "energy_meV_per_magnetic_atom": 25}, {"order": "spins opposed in 1/4 of the Co–Co pairs at 2.63 Å and half of the other Co–Co pairs at 3.72 Å", "energy_meV_per_magnetic_atom": 28}]}, "ground_state": {"method": "r²SCAN", "program": "dft", "energy_above_hull_meV_per_atom": 112}, "notes_on_the_results": {"notes": ["By their coarse meshes of k-points, the list's energies can be several meV off.", "The polarisation is averaged over about 0.1 eV, and is negative since it favours the minority spin.", "This is the lowest state found from eight collinear starts. The list's distances and energies, per Co, are from rougher runs with fewer k-points, on the structure relaxed from parallel spins. With the two compared states relaxed and with the full k-points, the best other state lies 19.3 meV per Co higher. The list leaves out further states, from +31 up."]}}